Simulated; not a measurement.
{"formula": "EuClF", "space_group": "P4/nmm", "property": "magnetocrystalline anisotropy and orbital moments", "method": {"name": "r²SCAN with spin–orbit coupling, in the projected form, by second variation, and then self-consistently", "program": "dft", "known_error": "On insulators of Gd and Eu in our tests, the results that passed our checks missed the measured anisotropy by up to 0.4 meV for each such atom. r²SCAN has no unique form for spins that can tilt. On 60 random magnets with small cells, in the DFT code but with older PAW data and coarser k-meshes, the spin–orbit part in its multicollinear form, which we trust less, differed from the projected form's by a median of 21%, and had the other sign for 6."}, "notes": ["These values belong to the calculated collinear order, which may well not be the real one, and another order would have others.", "A half-filled f shell has next to no orbital moment, so its own anisotropy is small. In our tests on gadolinium and on compounds of it and of europium, the results that passed our checks missed the measured anisotropy by up to 0.4 meV for each such atom in insulators, in r²SCAN, and by up to 1.8 in metals, in PBEsol. Semilocal functionals put europium's filled f levels too high, so where they come near the Fermi level the miss can be larger. In our tests on its compounds they mostly came so near that no result passed them.", "The anisotropy is for 0 K, and includes the dipolar energy. We haven't tested the orbital moments against measurements.", "The remaining notes are on the crystal's structure and ground state.", "r²SCAN can make the volume of a compound of divalent Eu 5% too small.", "r²SCAN puts europium's filled 4f states too high, so the real gap may be much wider than r²SCAN's.", "r²SCAN can choose the wrong magnetic order, or give one to a crystal that really has none."], "caution": "Some of these results are doubtful; see the notes after them.", "structure": {"origin_choice": 2, "cell": {"a": 4.087, "c": 6.978}, "sites": [["Eu", "2c", 0.25, 0.25, 0.2053], ["Cl", "2c", 0.25, 0.25, 0.6456], ["F", "2a", 0.75, 0.25, 0]], "relaxed_in": "r²SCAN", "starting_structure": "a calculated one from the Materials Project"}, "values": {"anisotropy_constant_MJ_per_m3": 0.69, "anisotropy_energy_meV_per_magnetic_atom": 0.25, "easy_axis": "c", "direction_is_clear_of_the_known_error": false, "spin_magnetisation_T": 1.4, "orbital_moments_μB": {"spins along c": {"Eu": -0.009}, "spins along a": {"Eu": -0.005}}}, "ground_state": {"method": "r²SCAN", "program": "dft", "energy_above_hull_meV_per_atom": 0, "magnetic_order": "ferromagnetic", "kind_of_order_is_decided_in_this_method": false}, "notes_on_the_results": {"notes": ["Spin–orbit coupling is added to the collinear state by second variation, and then self-consistently. In r²SCAN the spin moments within atomic spheres are Eu 6.77 μB. Without spin–orbit coupling, and on a rough k-mesh, the gap is about 1.1 eV. With the coupling, the narrowest in the self-consistent runs is 0.81 eV.", "The easy axis comes out as c. Spins at right angles to it, along a, cost 0.249 meV per magnetic atom more, so K = 0.69 MJ/m³. K is less than semilocal functionals can miss by for half-filled f shells, so which direction is easier isn't settled.", "In meV per magnetic atom, the energy along a less that along c is made of +0.261 from spin–orbit coupling in second variation, +0.016 from making it self-consistent and −0.027 from the dipolar fields between the atoms (without a sample's shape). Half the change in each element's spin–orbit energy is Eu +0.264, Cl +0.001, F +0.001. That splits what two elements cause together equally between them, and would add up to the first part if second order were exact.", "Orbital moments are means over a site's atoms, projected on orthogonalised (Löwdin) atomic orbitals, in second variation, and positive where parallel to the atom's spin.", "The anisotropy field 2|K|/M would be 1.23 T and the hardness 0.66, but no field, magnetic hardness or energy product is given as a value, since K's sign isn't settled.", "The dipolar part is summed over the spin density of the run without spin–orbit coupling. It leaves out each atom's field on itself, taking an atom to be all the points that lie nearest to it.", "In its projected form, r²SCAN sees the spin density only along the direction that is being tested, so a tilt of the spins away from that direction has no exchange field.", "The finest k-mesh has 576 points, with a smearing of 0.05 eV. The directions are compared by their free energies at that smearing. The PAW data and the cutoff, of 627 eV, are the defaults of the DFT code.", "The remaining notes are on the crystal's structure and ground state.", "The magnetic order is undecided, since the lowest states are too close to rank with confidence.", "The gap depends on the order: in r²SCAN and on the same k-points, another state, with opposed spins and no net moment, has a gap that is 0.15 eV wider."]}, "run_times": {"this_property": ["r²SCAN single point (6 atoms, 72 k-points, spin-polarised): 10 s on 8 vCPUs (Intel Xeon).", "NumPy and SciPy, dipolar sum over the spin density: 4 s on 8 vCPUs (Intel Xeon).", "r²SCAN single point with force-theorem magnetic anisotropy, continued from the converged state (6 atoms, 72 k-points, 576-point k-mesh for the non-self-consistent bands, spin-polarised): 61 s on 8 vCPUs (Intel Xeon).", "r²SCAN+SOC single point, 2 runs (6 atoms, 576 k-points, non-collinear): 75 s to 2.1 min each on 8 vCPUs (Intel Xeon).", "Together these used 37 vCPU-minutes."]}}